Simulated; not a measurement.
{"formula": "Ga3Sn2", "space_group": "R-3m", "property": "relaxed structure and formation energy", "method": {"name": "r²SCAN", "program": "dft", "known_error": "On alloys and other crystals with few anions or none in our tests, it missed measured formation enthalpies by 0.05 eV per atom and volumes by 1.5% on average. Its competing phases and elements may have used any of our builds. Put on one zero, their energies agreed within 0.13 meV per atom in nine of ten, but about one magnetic run in fifty ended in another state."}, "notes": ["A learned potential took the relaxation's first steps, and DFT finished it. No distortion of lower symmetry was looked for, except any that an order of spins or orbitals brings, so the crystal may be unstable against one.", "The values with spin–orbit coupling rest on a further run, with no atom moved. All the others leave it out.", "The hull is built from a list of measured and predicted phases of these elements, in the same method. Most of those were relaxed by a learned potential and then loosely by DFT, which in a few left the potential's cell as it was.", "The states at the Fermi level are averaged over about 0.1 eV.", "A label such as Ga1 counts that element's sites, in the structure's order.", "The formation energy is relative to α-Ga and grey Sn.", "Our list of phases has no other structure of this formula, so none was compared.", "r²SCAN puts grey tin, the reference for Sn, about 0.1 eV per atom too far below white tin, the metal (against the real difference in Mehl et al., arXiv:2010.07168). So a metal's formation energy can be about 0.1 eV too high for each Sn atom, as our fit to measured intermetallics also finds, with a wide scatter. That changes its energy above the hull only where elemental Sn is a competing phase."], "structure": {"cell": {"a": 4.025, "c": 24.083}, "sites": [["Ga", "3a", 0, 0, 0], ["Ga", "6c", 0, 0, 0.3876], ["Sn", "6c", 0, 0, 0.2086]], "relaxed_in": "r²SCAN", "before_relaxation": {"source": "a calculated one from the Alexandria database", "space_group": "R-3m", "cell": {"a": 4.08, "c": 24.356}, "sites": [["Ga", "3a", 0, 0, 0], ["Ga", "6c", 0, 0, 0.387], ["Sn", "6c", 0, 0, 0.2089]]}}, "values": {"formation_energy_eV_per_atom": 0.144, "energy_above_hull_meV_per_atom": 144, "cohesive_energy_eV_per_atom": 2.86, "band_gap_eV": 0.0, "states_at_fermi_level_per_eV_per_atom": 0.45, "unenhanced_sommerfeld_coefficient_mJ_per_K2_per_mol_of_atoms": 1.07, "density_g_per_cm3": 6.59, "volume_Å3_per_atom": 22.52, "magnetic_order": "none", "formation_energy_with_spin_orbit_eV_per_atom": 0.145, "band_gap_with_spin_orbit_eV": 0.0, "states_at_fermi_level_with_spin_orbit_per_eV_per_atom": 0.46, "dimensions_of_bonding": 3, "is_polar": false, "nearest_neighbours_Å": {"Ga–Ga": 2.67, "Ga–Sn": 2.88}, "neighbours": {"Ga1": "6 Ga at 2.67 Å [octahedron, angles 82 to 98°]", "Ga2": "3 Ga at 2.67 Å and 3 Sn at 2.88 Å", "Sn": "3 Ga at 2.88 Å and 3 Sn at 3.08 Å"}, "lowest_mixture_of_other_formulas": [{"formula": "Ga", "share_of_atoms": 0.6}, {"formula": "Sn", "share_of_atoms": 0.4}], "energy_above_that_mixture_meV_per_atom": 144}, "notes_on_the_results": {"notes": ["No moments survive from a start with parallel spins."]}, "run_times": {"relaxation_and_ground_state": ["The learned potential PET-MAD, first guess at the structure, which DFT may not use (5 atoms): 17 s on 4 vCPUs (Intel Xeon).", "r²SCAN single point, 4 runs (5 atoms): from 7 s (100 k-points, spin-polarised) to 12 s (338 k-points, spin-polarised, light settings) on 4 vCPUs, summing to 36 s.", "r²SCAN relaxation (5 atoms, 392 k-points, 5 steps): 15 s on 4 vCPUs (Intel Xeon).", "r²SCAN relaxation (5 atoms, 864 k-points, 5 steps): 9 s on 16 vCPUs (AMD EPYC).", "r²SCAN single point with band energies (5 atoms, 400 k-points, bands at 213 k-points): 15 s on 4 vCPUs (Intel Xeon).", "r²SCAN single point with density of states (5 atoms, 196 k-points, 1,568-point k-mesh for the density of states): 9 s on 4 vCPUs (AMD EPYC).", "r²SCAN+SOC single point with density of states (5 atoms, 196 k-points, 1,568-point k-mesh for the density of states): 10 s on 16 vCPUs (AMD EPYC).", "Together these used 11 vCPU-minutes."]}}